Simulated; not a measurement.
{"formula": "Ca3ZnAl4O10", "space_group": "Pca2_1", "property": "Raman spectrum", "method": {"name": "harmonic modes at Γ, from force constants, Born charges and Raman tensors by perturbation theory in r²SCAN, with Placzek's formula for a powder's areas at 532 nm and 300 K, off resonance", "program": "The DFT code, with our own scripts for the modes, their symmetries and their areas", "known_error": "In our tests on 40 insulators, half of 110 measured Raman lines were met within 1.4%, and nine in ten within 7%; the line of largest area was the one that is measured strongest in 8 of 10 crystals (whose spectra we took from memory), and no efficiency was set against a measured one."}, "notes": ["Strongest means of largest area. Widths aren't calculated, and a narrow line may stand taller.", "Only a few kinds of bond are examined in naming a mode's motion, so it may also stretch others.", "Polar modes are given at their transverse frequencies, with only the Raman area that is scattered within about 15 cm⁻¹ of those. Their longitudinal and oblique waves scatter at other frequencies, and are left out of the lines, the total and the shares.", "Stability away from Γ wasn't calculated.", "The remaining notes are on the crystal's structure and ground state.", "The gap in r²SCAN is typically 20 to 30% too narrow, by our tests."], "values": {"lines_allowed_by_symmetry": 213, "strongest_line_cm-1": 593, "strongest_line_percent_of_area": 12, "strongest_line_efficiency_1e-9_per_cm_per_sr": 9.7, "total_efficiency_1e-9_per_cm_per_sr": 77, "lines": [{"frequency_cm-1": 61, "symmetry": "A2", "area_percent_of_strongest": "<1", "kinetic_energy_and_motion": "O 45%, Zn 27%, Al 16%"}, {"frequency_cm-1": 66, "symmetry": "B1", "area_percent_of_strongest": "<1", "kinetic_energy_and_motion": "O 46%, Zn 22%, Al 20%"}, {"frequency_cm-1": 69, "symmetry": "A1", "area_percent_of_strongest": 31, "kinetic_energy_and_motion": "O 35%, Ca 31%, Al 20%"}, {"frequency_cm-1": 78, "symmetry": "B2", "area_percent_of_strongest": "<1", "kinetic_energy_and_motion": "Ca 38%, O 33%, Al 21%"}, {"frequency_cm-1": 87, "symmetry": "B2", "area_percent_of_strongest": "<1", "kinetic_energy_and_motion": "O 51%, Ca 30%"}, {"frequency_cm-1": 88, "symmetry": "A1", "area_percent_of_strongest": 2, "kinetic_energy_and_motion": "O 40%, Zn 28%, Ca 18%"}, {"frequency_cm-1": 91, "symmetry": "A2", "area_percent_of_strongest": "<1", "kinetic_energy_and_motion": "O 39%, Zn 27%, Ca 22%"}, {"frequency_cm-1": 98, "symmetry": "A2", "area_percent_of_strongest": "<1", "kinetic_energy_and_motion": "Ca 59%, O 33%"}, {"frequency_cm-1": 100, "symmetry": "B2", "area_percent_of_strongest": 2, "kinetic_energy_and_motion": "O 59%, Ca 27%"}, {"frequency_cm-1": 101, "symmetry": "B1", "area_percent_of_strongest": 1, "kinetic_energy_and_motion": "O 57%, Ca 30%"}, {"frequency_cm-1": 106, "symmetry": "A1", "area_percent_of_strongest": 10, "kinetic_energy_and_motion": "O 39%, Ca 26%, Zn 23%"}, {"frequency_cm-1": 118, "symmetry": "A2", "area_percent_of_strongest": "<1", "kinetic_energy_and_motion": "Ca 54%, O 24%"}, {"frequency_cm-1": 119, "symmetry": "B1", "area_percent_of_strongest": 2, "kinetic_energy_and_motion": "Ca 42%, O 25%, Zn 23%"}, {"frequency_cm-1": 126, "symmetry": "A2", "area_percent_of_strongest": 3, "kinetic_energy_and_motion": "Zn 43%, O 31%, Ca 18%"}, {"frequency_cm-1": 126, "symmetry": "B1", "area_percent_of_strongest": 9, "kinetic_energy_and_motion": "Ca 50%, O 34%"}, {"frequency_cm-1": 127, "symmetry": "B2", "area_percent_of_strongest": 5, "kinetic_energy_and_motion": "Zn 32%, O 30%, Ca 24%"}, {"frequency_cm-1": 127, "symmetry": "A1", "area_percent_of_strongest": 17, "kinetic_energy_and_motion": "Ca 53%, O 24%, Al 19%"}, {"frequency_cm-1": 134, "symmetry": "B1", "area_percent_of_strongest": 2, "kinetic_energy_and_motion": "Ca 59%, O 20%"}, {"frequency_cm-1": 135, "symmetry": "A1", "area_percent_of_strongest": 56, "kinetic_energy_and_motion": "O 55%, Ca 32%"}, {"frequency_cm-1": 136, "symmetry": "A2", "area_percent_of_strongest": 2, "kinetic_energy_and_motion": "Ca 44%, O 26%, Zn 15%"}, {"frequency_cm-1": 139, "symmetry": "B2", "area_percent_of_strongest": 2, "kinetic_energy_and_motion": "Ca 46%, O 26%, Zn 18%"}, {"frequency_cm-1": 140, "symmetry": "A2", "area_percent_of_strongest": 4, "kinetic_energy_and_motion": "O 41%, Ca 36%, Al 15%"}, {"frequency_cm-1": 142, "symmetry": "A1", "area_percent_of_strongest": 4, "kinetic_energy_and_motion": "Zn 35%, O 25%, Ca 25%"}, {"frequency_cm-1": 146, "symmetry": "B1", "area_percent_of_strongest": 2, "kinetic_energy_and_motion": "Ca 64%, O 19%"}, {"frequency_cm-1": 147, "symmetry": "A1", "area_percent_of_strongest": 7, "kinetic_energy_and_motion": "Ca 40%, O 36%, Zn 17%"}, {"frequency_cm-1": 152, "symmetry": "A2", "area_percent_of_strongest": "<1", "kinetic_energy_and_motion": "Ca 45%, O 40%"}, {"frequency_cm-1": 153, "symmetry": "B2", "area_percent_of_strongest": 6, "kinetic_energy_and_motion": "O 39%, Zn 22%, Ca 20%"}, {"frequency_cm-1": 158, "symmetry": "B1", "area_percent_of_strongest": 4, "kinetic_energy_and_motion": "Ca 41%, Zn 27%, O 26%"}, {"frequency_cm-1": 159, "symmetry": "A1", "area_percent_of_strongest": 3, "kinetic_energy_and_motion": "Ca 40%, O 35%"}, {"frequency_cm-1": 160, "symmetry": "B2", "area_percent_of_strongest": "<1", "kinetic_energy_and_motion": "Zn 39%, Ca 39%, O 18%"}, {"frequency_cm-1": 161, "symmetry": "A1", "area_percent_of_strongest": 15, "kinetic_energy_and_motion": "Ca 51%, O 25%, Zn 18%"}, {"frequency_cm-1": 165, "symmetry": "B1", "area_percent_of_strongest": 4, "kinetic_energy_and_motion": "O 35%, Ca 32%, Zn 27%"}, {"frequency_cm-1": 165, "symmetry": "A1", "area_percent_of_strongest": 2, "kinetic_energy_and_motion": "O 43%, Ca 37%, Al 15%"}, {"frequency_cm-1": 168, "symmetry": "B1", "area_percent_of_strongest": 4, "kinetic_energy_and_motion": "O 46%, Ca 21%, Zn 19%"}, {"frequency_cm-1": 170, "symmetry": "A2", "area_percent_of_strongest": 7, "kinetic_energy_and_motion": "O 40%, Ca 26%, Al 20%"}, {"frequency_cm-1": 170, "symmetry": "B2", "area_percent_of_strongest": "<1", "kinetic_energy_and_motion": "Ca 51%, O 21%, Zn 19%"}, {"frequency_cm-1": 173, "symmetry": "B2", "area_percent_of_strongest": 10, "kinetic_energy_and_motion": "Ca 51%, O 26%, Al 15%"}, {"frequency_cm-1": 174, "symmetry": "A2", "area_percent_of_strongest": 3, "kinetic_energy_and_motion": "O 44%, Ca 26%, Al 20%"}, {"frequency_cm-1": 177, "symmetry": "B2", "area_percent_of_strongest": 3, "kinetic_energy_and_motion": "Ca 48%, O 35%"}, {"frequency_cm-1": 179, "symmetry": "A1", "area_percent_of_strongest": 3, "kinetic_energy_and_motion": "Ca 43%, O 33%, Al 20%"}, {"frequency_cm-1": 184, "symmetry": "B1", "area_percent_of_strongest": 1, "kinetic_energy_and_motion": "Ca 41%, O 37%"}, {"frequency_cm-1": 187, "symmetry": "A2", "area_percent_of_strongest": 2, "kinetic_energy_and_motion": "Ca 57%, O 24%, Al 17%"}, {"frequency_cm-1": 188, "symmetry": "A1", "area_percent_of_strongest": 14, "kinetic_energy_and_motion": "O 40%, Ca 32%, Al 20%"}, {"frequency_cm-1": 191, "symmetry": "A2", "area_percent_of_strongest": "<1", "kinetic_energy_and_motion": "O 58%, Ca 16%"}, {"frequency_cm-1": 196, "symmetry": "B2", "area_percent_of_strongest": 2, "kinetic_energy_and_motion": "Ca 41%, O 40%"}, {"frequency_cm-1": 197, "symmetry": "B1", "area_percent_of_strongest": 1, "kinetic_energy_and_motion": "Ca 41%, O 29%, Zn 20%"}, {"frequency_cm-1": 198, "symmetry": "A2", "area_percent_of_strongest": "<1", "kinetic_energy_and_motion": "Ca 63%, O 20%"}, {"frequency_cm-1": 200, "symmetry": "B2", "area_percent_of_strongest": 2, "kinetic_energy_and_motion": "Ca 39%, O 26%, Zn 21%"}, {"frequency_cm-1": 202, "symmetry": "B2", "area_percent_of_strongest": 6, "kinetic_energy_and_motion": "Ca 45%, O 38%"}, {"frequency_cm-1": 202, "symmetry": "A1", "area_percent_of_strongest": 5, "kinetic_energy_and_motion": "Ca 41%, O 38%"}, {"frequency_cm-1": 204, "symmetry": "A2", "area_percent_of_strongest": "<1", "kinetic_energy_and_motion": "O 41%, Ca 38%"}, {"frequency_cm-1": 208, "symmetry": "B1", "area_percent_of_strongest": 2, "kinetic_energy_and_motion": "Ca 42%, O 38%"}, {"frequency_cm-1": 210, "symmetry": "A2", "area_percent_of_strongest": 3, "kinetic_energy_and_motion": "O 55%, Ca 25%"}, {"frequency_cm-1": 212, "symmetry": "B2", "area_percent_of_strongest": 3, "kinetic_energy_and_motion": "Ca 47%, O 33%"}, {"frequency_cm-1": 213, "symmetry": "B1", "area_percent_of_strongest": 3, "kinetic_energy_and_motion": "O 46%, Ca 27%, Al 18%"}, {"frequency_cm-1": 213, "symmetry": "A1", "area_percent_of_strongest": 4, "kinetic_energy_and_motion": "Ca 54%, O 37%"}, {"frequency_cm-1": 217, "symmetry": "B1", "area_percent_of_strongest": 1, "kinetic_energy_and_motion": "O 50%, Ca 36%"}, {"frequency_cm-1": 222, "symmetry": "B2", "area_percent_of_strongest": 4, "kinetic_energy_and_motion": "Ca 42%, O 32%"}, {"frequency_cm-1": 222, "symmetry": "A1", "area_percent_of_strongest": 8, "kinetic_energy_and_motion": "Ca 40%, O 39%"}, {"frequency_cm-1": 223, "symmetry": "A2", "area_percent_of_strongest": "<1", "kinetic_energy_and_motion": "O 44%, Ca 24%, Zn 20%"}, {"frequency_cm-1": 234, "symmetry": "B1", "area_percent_of_strongest": "<1", "kinetic_energy_and_motion": "O 38%, Ca 24%, Zn 19%"}, {"frequency_cm-1": 235, "symmetry": "A1", "area_percent_of_strongest": 3, "kinetic_energy_and_motion": "O 54%, Ca 27%"}, {"frequency_cm-1": 235, "symmetry": "A2", "area_percent_of_strongest": "<1", "kinetic_energy_and_motion": "Ca 43%, O 38%"}, {"frequency_cm-1": 239, "symmetry": "B1", "area_percent_of_strongest": 2, "kinetic_energy_and_motion": "O 49%, Ca 26%, Al 24%"}, {"frequency_cm-1": 240, "symmetry": "B2", "area_percent_of_strongest": "<1", "kinetic_energy_and_motion": "O 67%, Al 17%"}, {"frequency_cm-1": 245, "symmetry": "B2", "area_percent_of_strongest": 4, "kinetic_energy_and_motion": "O 58%, Ca 26%"}, {"frequency_cm-1": 245, "symmetry": "A1", "area_percent_of_strongest": 3, "kinetic_energy_and_motion": "O 52%, Al 21%, Ca 19%"}, {"frequency_cm-1": 245, "symmetry": "B1", "area_percent_of_strongest": 3, "kinetic_energy_and_motion": "Ca 57%, O 30%"}, {"frequency_cm-1": 248, "symmetry": "A2", "area_percent_of_strongest": "<1", "kinetic_energy_and_motion": "O 48%, Ca 28%, Al 21%"}, {"frequency_cm-1": 253, "symmetry": "B1", "area_percent_of_strongest": 2, "kinetic_energy_and_motion": "O 40%, Ca 39%, Al 16%"}, {"frequency_cm-1": 257, "symmetry": "A2", "area_percent_of_strongest": 1, "kinetic_energy_and_motion": "Ca 63%, O 24%"}, {"frequency_cm-1": 258, "symmetry": "B2", "area_percent_of_strongest": "<1", "kinetic_energy_and_motion": "O 52%, Ca 23%"}, {"frequency_cm-1": 258, "symmetry": "A1", "area_percent_of_strongest": "<1", "kinetic_energy_and_motion": "Ca 64%, O 27%"}, {"frequency_cm-1": 262, "symmetry": "A2", "area_percent_of_strongest": "<1", "kinetic_energy_and_motion": "O 46%, Al 24%, Ca 23%"}, {"frequency_cm-1": 264, "symmetry": "A1", "area_percent_of_strongest": 3, "kinetic_energy_and_motion": "O 45%, Ca 37%"}, {"frequency_cm-1": 269, "symmetry": "B1", "area_percent_of_strongest": 2, "kinetic_energy_and_motion": "O 74%, Al 18%"}, {"frequency_cm-1": 272, "symmetry": "A1", "area_percent_of_strongest": 5, "kinetic_energy_and_motion": "O 70%, Al 16%"}, {"frequency_cm-1": 272, "symmetry": "B2", "area_percent_of_strongest": 2, "kinetic_energy_and_motion": "Ca 41%, O 37%, Al 20%"}, {"frequency_cm-1": 275, "symmetry": "A1", "area_percent_of_strongest": 5, "kinetic_energy_and_motion": "Ca 38%, O 38%, Al 19%"}, {"frequency_cm-1": 277, "symmetry": "B2", "area_percent_of_strongest": 1, "kinetic_energy_and_motion": "O 47%, Al 35%, Ca 18%"}, {"frequency_cm-1": 278, "symmetry": "A2", "area_percent_of_strongest": 5, "kinetic_energy_and_motion": "O 71%, Ca 15%"}, {"frequency_cm-1": 278, "symmetry": "B1", "area_percent_of_strongest": "<1", "kinetic_energy_and_motion": "O 61%, Al 27%"}, {"frequency_cm-1": 283, "symmetry": "A2", "area_percent_of_strongest": 7, "kinetic_energy_and_motion": "O 53%, Ca 26%, Al 19%"}, {"frequency_cm-1": 285, "symmetry": "B2", "area_percent_of_strongest": 4, "kinetic_energy_and_motion": "O 51%, Ca 31%, Al 18%"}, {"frequency_cm-1": 288, "symmetry": "B1", "area_percent_of_strongest": "<1", "kinetic_energy_and_motion": "O 53%, Ca 23%, Al 21%"}, {"frequency_cm-1": 289, "symmetry": "A2", "area_percent_of_strongest": 1, "kinetic_energy_and_motion": "O 60%, Al 26%"}, {"frequency_cm-1": 291, "symmetry": "A1", "area_percent_of_strongest": 2, "kinetic_energy_and_motion": "O 54%, Al 23%, Ca 21%"}, {"frequency_cm-1": 291, "symmetry": "B2", "area_percent_of_strongest": 1, "kinetic_energy_and_motion": "O 61%, Al 22%"}, {"frequency_cm-1": 294, "symmetry": "B2", "area_percent_of_strongest": 2, "kinetic_energy_and_motion": "O 64%, Al 21%"}, {"frequency_cm-1": 295, "symmetry": "A2", "area_percent_of_strongest": "<1", "kinetic_energy_and_motion": "O 53%, Al 29%, Ca 16%"}, {"frequency_cm-1": 295, "symmetry": "B1", "area_percent_of_strongest": 3, "kinetic_energy_and_motion": "O 60%, Ca 20%, Al 18%"}, {"frequency_cm-1": 298, "symmetry": "B1", "area_percent_of_strongest": 1, "kinetic_energy_and_motion": "O 48%, Ca 31%, Al 20%"}, {"frequency_cm-1": 298, "symmetry": "A1", "area_percent_of_strongest": 6, "kinetic_energy_and_motion": "O 75%, Al 18%"}, {"frequency_cm-1": 303, "symmetry": "B2", "area_percent_of_strongest": 6, "kinetic_energy_and_motion": "O 65%, Al 17%, Ca 17%"}, {"frequency_cm-1": 304, "symmetry": "A2", "area_percent_of_strongest": 4, "kinetic_energy_and_motion": "O 57%, Ca 28%"}, {"frequency_cm-1": 304, "symmetry": "A1", "area_percent_of_strongest": 5, "kinetic_energy_and_motion": "O 85%"}, {"frequency_cm-1": 305, "symmetry": "B1", "area_percent_of_strongest": 1, "kinetic_energy_and_motion": "O 57%, Al 21%, Ca 20%"}, {"frequency_cm-1": 308, "symmetry": "B2", "area_percent_of_strongest": 3, "kinetic_energy_and_motion": "O 70%, Al 23%"}, {"frequency_cm-1": 311, "symmetry": "B1", "area_percent_of_strongest": 1, "kinetic_energy_and_motion": "O 60%, Al 21%, Ca 18%"}, {"frequency_cm-1": 319, "symmetry": "A1", "area_percent_of_strongest": 8, "kinetic_energy_and_motion": "O 75%, Al 15%"}, {"frequency_cm-1": 321, "symmetry": "B1", "area_percent_of_strongest": "<1", "kinetic_energy_and_motion": "O 73%"}, {"frequency_cm-1": 324, "symmetry": "B2", "area_percent_of_strongest": "<1", "kinetic_energy_and_motion": "O 73%, Ca 23%"}, {"frequency_cm-1": 328, "symmetry": "A1", "area_percent_of_strongest": 8, "kinetic_energy_and_motion": "O 45%, Al 35%, Ca 19%"}, {"frequency_cm-1": 329, "symmetry": "A1", "area_percent_of_strongest": 10, "kinetic_energy_and_motion": "O 58%, Ca 21%, Al 15%"}, {"frequency_cm-1": 330, "symmetry": "A2", "area_percent_of_strongest": "<1", "kinetic_energy_and_motion": "O 58%, Ca 26%"}, {"frequency_cm-1": 332, "symmetry": "A2", "area_percent_of_strongest": "<1", "kinetic_energy_and_motion": "O 70%, Al 22%"}, {"frequency_cm-1": 334, "symmetry": "B2", "area_percent_of_strongest": 1, "kinetic_energy_and_motion": "O 63%, Ca 24%"}, {"frequency_cm-1": 340, "symmetry": "A2", "area_percent_of_strongest": "<1", "kinetic_energy_and_motion": "O 72%, Al 23%"}, {"frequency_cm-1": 342, "symmetry": "B1", "area_percent_of_strongest": 3, "kinetic_energy_and_motion": "O 74%, Al 19%"}, {"frequency_cm-1": 354, "symmetry": "A2", "area_percent_of_strongest": 6, "kinetic_energy_and_motion": "O 62%, Al 30%"}, {"frequency_cm-1": 357, "symmetry": "B2", "area_percent_of_strongest": 1, "kinetic_energy_and_motion": "O 60%, Al 33%"}, {"frequency_cm-1": 363, "symmetry": "A1", "area_percent_of_strongest": "<1", "kinetic_energy_and_motion": "O 72%, Al 24%"}, {"frequency_cm-1": 370, "symmetry": "B1", "area_percent_of_strongest": "<1", "kinetic_energy_and_motion": "O 57%, Al 29%"}, {"frequency_cm-1": 374, "symmetry": "A1", "area_percent_of_strongest": 1, "kinetic_energy_and_motion": "O 55%, Al 38%"}, {"frequency_cm-1": 382, "symmetry": "A2", "area_percent_of_strongest": 2, "kinetic_energy_and_motion": "O 63%, Al 29%"}, {"frequency_cm-1": 388, "symmetry": "B1", "area_percent_of_strongest": "<1", "kinetic_energy_and_motion": "O 60%, Al 30%"}, {"frequency_cm-1": 390, "symmetry": "A2", "area_percent_of_strongest": "<1", "kinetic_energy_and_motion": "O 64%, Al 27%"}, {"frequency_cm-1": 395, "symmetry": "A1", "area_percent_of_strongest": "<1", "kinetic_energy_and_motion": "O 59%, Al 32%"}, {"frequency_cm-1": 398, "symmetry": "B1", "area_percent_of_strongest": "<1", "kinetic_energy_and_motion": "O 66%, Al 27%"}, {"frequency_cm-1": 398, "symmetry": "B2", "area_percent_of_strongest": "<1", "kinetic_energy_and_motion": "O 68%, Al 26%"}, {"frequency_cm-1": 403, "symmetry": "B2", "area_percent_of_strongest": "<1", "kinetic_energy_and_motion": "O 61%, Al 28%"}, {"frequency_cm-1": 405, "symmetry": "A2", "area_percent_of_strongest": "<1", "kinetic_energy_and_motion": "O 59%, Al 31%"}, {"frequency_cm-1": 407, "symmetry": "A1", "area_percent_of_strongest": 1, "kinetic_energy_and_motion": "O 69%, Al 26%"}, {"frequency_cm-1": 409, "symmetry": "B2", "area_percent_of_strongest": "<1", "kinetic_energy_and_motion": "O 70%, Al 24%"}, {"frequency_cm-1": 426, "symmetry": "A1", "area_percent_of_strongest": 1, "kinetic_energy_and_motion": "O 70%, Al 25%"}, {"frequency_cm-1": 427, "symmetry": "B1", "area_percent_of_strongest": "<1", "kinetic_energy_and_motion": "O 69%, Al 28%"}, {"frequency_cm-1": 428, "symmetry": "B2", "area_percent_of_strongest": "<1", "kinetic_energy_and_motion": "O 73%, Al 22%"}, {"frequency_cm-1": 429, "symmetry": "B1", "area_percent_of_strongest": 1, "kinetic_energy_and_motion": "O 54%, Al 40%"}, {"frequency_cm-1": 431, "symmetry": "A1", "area_percent_of_strongest": 5, "kinetic_energy_and_motion": "O 72%, Al 24%"}, {"frequency_cm-1": 439, "symmetry": "B1", "area_percent_of_strongest": "<1", "kinetic_energy_and_motion": "O 73%, Al 24%"}, {"frequency_cm-1": 455, "symmetry": "A2", "area_percent_of_strongest": "<1", "kinetic_energy_and_motion": "O 73%, Al 24%"}, {"frequency_cm-1": 455, "symmetry": "B1", "area_percent_of_strongest": "<1", "kinetic_energy_and_motion": "O 81%"}, {"frequency_cm-1": 456, "symmetry": "A2", "area_percent_of_strongest": "<1", "kinetic_energy_and_motion": "O 75%, Al 21%"}, {"frequency_cm-1": 457, "symmetry": "B2", "area_percent_of_strongest": "<1", "kinetic_energy_and_motion": "O 87%"}, {"frequency_cm-1": 460, "symmetry": "B2", "area_percent_of_strongest": "<1", "kinetic_energy_and_motion": "O 64%, Al 33%"}, {"frequency_cm-1": 466, "symmetry": "A1", "area_percent_of_strongest": 3, "kinetic_energy_and_motion": "O 86%"}, {"frequency_cm-1": 469, "symmetry": "A2", "area_percent_of_strongest": 1, "kinetic_energy_and_motion": "O 60%, Al 34%"}, {"frequency_cm-1": 471, "symmetry": "B1", "area_percent_of_strongest": 2, "kinetic_energy_and_motion": "O 71%, Al 18%"}, {"frequency_cm-1": 477, "symmetry": "B2", "area_percent_of_strongest": 2, "kinetic_energy_and_motion": "O 79%, Al 16%"}, {"frequency_cm-1": 480, "symmetry": "A1", "area_percent_of_strongest": 31, "kinetic_energy_and_motion": "O 73%, Al 18%"}, {"frequency_cm-1": 484, "symmetry": "A1", "area_percent_of_strongest": 27, "kinetic_energy_and_motion": "O 64%, Al 30%"}, {"frequency_cm-1": 486, "symmetry": "A2", "area_percent_of_strongest": "<1", "kinetic_energy_and_motion": "O 79%"}, {"frequency_cm-1": 487, "symmetry": "B2", "area_percent_of_strongest": 8, "kinetic_energy_and_motion": "O 67%, Al 24%"}, {"frequency_cm-1": 496, "symmetry": "A2", "area_percent_of_strongest": "<1", "kinetic_energy_and_motion": "O 76%, Al 17%"}, {"frequency_cm-1": 500, "symmetry": "B1", "area_percent_of_strongest": "<1", "kinetic_energy_and_motion": "O 68%, Al 29%"}, {"frequency_cm-1": 518, "symmetry": "A1", "area_percent_of_strongest": 29, "kinetic_energy_and_motion": "O 79%"}, {"frequency_cm-1": 522, "symmetry": "B2", "area_percent_of_strongest": 5, "kinetic_energy_and_motion": "O 76%, Al 16%"}, {"frequency_cm-1": 525, "symmetry": "A2", "area_percent_of_strongest": "<1", "kinetic_energy_and_motion": "O 81%"}, {"frequency_cm-1": 527, "symmetry": "B1", "area_percent_of_strongest": 2, "kinetic_energy_and_motion": "O 78%, Al 15%"}, {"frequency_cm-1": 548, "symmetry": "B2", "area_percent_of_strongest": "<1", "kinetic_energy_and_motion": "O 60%, Al 37%"}, {"frequency_cm-1": 551, "symmetry": "B1", "area_percent_of_strongest": "<1", "kinetic_energy_and_motion": "O 71%, Al 27%"}, {"frequency_cm-1": 558, "symmetry": "A1", "area_percent_of_strongest": 30, "kinetic_energy_and_motion": "O 63%, Al 36%"}, {"frequency_cm-1": 564, "symmetry": "A2", "area_percent_of_strongest": "<1", "kinetic_energy_and_motion": "O 69%, Al 30%"}, {"frequency_cm-1": 578, "symmetry": "A2", "area_percent_of_strongest": "<1", "kinetic_energy_and_motion": "O 68%, Al 30%"}, {"frequency_cm-1": 582, "symmetry": "B1", "area_percent_of_strongest": "<1", "kinetic_energy_and_motion": "O 69%, Al 31%"}, {"frequency_cm-1": 589, "symmetry": "A2", "area_percent_of_strongest": "<1", "kinetic_energy_and_motion": "O 63%, Al 36%; stretches Al–O"}, {"frequency_cm-1": 589, "symmetry": "B1", "area_percent_of_strongest": "<1", "kinetic_energy_and_motion": "O 66%, Al 33%; stretches Al–O"}, {"frequency_cm-1": 593, "symmetry": "A1", "area_percent_of_strongest": 100, "kinetic_energy_and_motion": "O 66%, Al 33%"}, {"frequency_cm-1": 596, "symmetry": "B2", "area_percent_of_strongest": "<1", "kinetic_energy_and_motion": "O 73%, Al 26%"}, {"frequency_cm-1": 599, "symmetry": "A1", "area_percent_of_strongest": 2, "kinetic_energy_and_motion": "O 58%, Al 41%"}, {"frequency_cm-1": 614, "symmetry": "B2", "area_percent_of_strongest": "<1", "kinetic_energy_and_motion": "O 51%, Al 48%; stretches Al–O"}, {"frequency_cm-1": 617, "symmetry": "A2", "area_percent_of_strongest": "<1", "kinetic_energy_and_motion": "Al 57%, O 42%; stretches Al–O"}, {"frequency_cm-1": 625, "symmetry": "B1", "area_percent_of_strongest": "<1", "kinetic_energy_and_motion": "Al 58%, O 41%; stretches Al–O"}, {"frequency_cm-1": 638, "symmetry": "B2", "area_percent_of_strongest": 2, "kinetic_energy_and_motion": "Al 66%, O 33%; stretches Al–O"}, {"frequency_cm-1": 638, "symmetry": "A1", "area_percent_of_strongest": 3, "kinetic_energy_and_motion": "Al 70%, O 30%; stretches Al–O"}, {"frequency_cm-1": 643, "symmetry": "B2", "area_percent_of_strongest": 1, "kinetic_energy_and_motion": "Al 55%, O 45%; stretches Al–O"}, {"frequency_cm-1": 646, "symmetry": "A1", "area_percent_of_strongest": 6, "kinetic_energy_and_motion": "Al 58%, O 41%; stretches Al–O"}, {"frequency_cm-1": 647, "symmetry": "B1", "area_percent_of_strongest": 1, "kinetic_energy_and_motion": "Al 59%, O 40%; stretches Al–O"}, {"frequency_cm-1": 647, "symmetry": "A2", "area_percent_of_strongest": "<1", "kinetic_energy_and_motion": "Al 63%, O 37%; stretches Al–O"}, {"frequency_cm-1": 682, "symmetry": "A1", "area_percent_of_strongest": 1, "kinetic_energy_and_motion": "O 55%, Al 45%; stretches Al–O"}, {"frequency_cm-1": 684, "symmetry": "A2", "area_percent_of_strongest": "<1", "kinetic_energy_and_motion": "O 55%, Al 45%; stretches Al–O"}, {"frequency_cm-1": 690, "symmetry": "B2", "area_percent_of_strongest": "<1", "kinetic_energy_and_motion": "O 60%, Al 40%; stretches Al–O"}, {"frequency_cm-1": 697, "symmetry": "B1", "area_percent_of_strongest": "<1", "kinetic_energy_and_motion": "O 60%, Al 39%; stretches Al–O"}, {"frequency_cm-1": 736, "symmetry": "A1", "area_percent_of_strongest": 6, "kinetic_energy_and_motion": "O 72%, Al 28%; stretches Al–O"}, {"frequency_cm-1": 737, "symmetry": "A2", "area_percent_of_strongest": "<1", "kinetic_energy_and_motion": "O 69%, Al 31%; stretches Al–O"}, {"frequency_cm-1": 742, "symmetry": "B2", "area_percent_of_strongest": "<1", "kinetic_energy_and_motion": "O 72%, Al 28%; stretches Al–O"}, {"frequency_cm-1": 750, "symmetry": "B1", "area_percent_of_strongest": 2, "kinetic_energy_and_motion": "O 69%, Al 30%; stretches Al–O"}, {"frequency_cm-1": 752, "symmetry": "B2", "area_percent_of_strongest": 7, "kinetic_energy_and_motion": "O 71%, Al 29%; stretches Al–O"}, {"frequency_cm-1": 752, "symmetry": "A1", "area_percent_of_strongest": 1, "kinetic_energy_and_motion": "O 71%, Al 29%; stretches Al–O"}, {"frequency_cm-1": 754, "symmetry": "A1", "area_percent_of_strongest": 2, "kinetic_energy_and_motion": "O 76%, Al 24%; stretches Al–O"}, {"frequency_cm-1": 762, "symmetry": "B1", "area_percent_of_strongest": "<1", "kinetic_energy_and_motion": "O 71%, Al 28%; stretches Al–O"}, {"frequency_cm-1": 777, "symmetry": "A2", "area_percent_of_strongest": 3, "kinetic_energy_and_motion": "O 71%, Al 29%; stretches Al–O"}, {"frequency_cm-1": 778, "symmetry": "B2", "area_percent_of_strongest": 1, "kinetic_energy_and_motion": "O 71%, Al 28%; stretches Al–O"}, {"frequency_cm-1": 782, "symmetry": "A2", "area_percent_of_strongest": "<1", "kinetic_energy_and_motion": "O 71%, Al 29%; stretches Al–O"}, {"frequency_cm-1": 782, "symmetry": "A1", "area_percent_of_strongest": 14, "kinetic_energy_and_motion": "O 68%, Al 32%; stretches Al–O"}, {"frequency_cm-1": 782, "symmetry": "B2", "area_percent_of_strongest": 2, "kinetic_energy_and_motion": "O 65%, Al 35%; stretches Al–O"}, {"frequency_cm-1": 783, "symmetry": "B1", "area_percent_of_strongest": "<1", "kinetic_energy_and_motion": "O 67%, Al 33%; stretches Al–O"}, {"frequency_cm-1": 789, "symmetry": "A2", "area_percent_of_strongest": "<1", "kinetic_energy_and_motion": "O 65%, Al 35%; stretches Al–O"}, {"frequency_cm-1": 790, "symmetry": "A1", "area_percent_of_strongest": 5, "kinetic_energy_and_motion": "O 68%, Al 31%; stretches Al–O"}, {"frequency_cm-1": 791, "symmetry": "B2", "area_percent_of_strongest": "<1", "kinetic_energy_and_motion": "O 72%, Al 27%; stretches Al–O"}, {"frequency_cm-1": 791, "symmetry": "B1", "area_percent_of_strongest": "<1", "kinetic_energy_and_motion": "O 67%, Al 33%; stretches Al–O"}, {"frequency_cm-1": 794, "symmetry": "A2", "area_percent_of_strongest": 4, "kinetic_energy_and_motion": "O 72%, Al 28%; stretches Al–O"}, {"frequency_cm-1": 802, "symmetry": "B1", "area_percent_of_strongest": "<1", "kinetic_energy_and_motion": "O 77%, Al 23%; stretches Al–O"}, {"frequency_cm-1": 803, "symmetry": "B2", "area_percent_of_strongest": "<1", "kinetic_energy_and_motion": "O 77%, Al 23%; stretches Al–O"}, {"frequency_cm-1": 804, "symmetry": "B1", "area_percent_of_strongest": 1, "kinetic_energy_and_motion": "O 69%, Al 31%; stretches Al–O"}, {"frequency_cm-1": 806, "symmetry": "A1", "area_percent_of_strongest": 3, "kinetic_energy_and_motion": "O 72%, Al 28%; stretches Al–O"}, {"frequency_cm-1": 813, "symmetry": "A2", "area_percent_of_strongest": "<1", "kinetic_energy_and_motion": "O 73%, Al 27%; stretches Al–O"}, {"frequency_cm-1": 814, "symmetry": "A1", "area_percent_of_strongest": 10, "kinetic_energy_and_motion": "O 74%, Al 26%; stretches Al–O"}, {"frequency_cm-1": 823, "symmetry": "A2", "area_percent_of_strongest": 1, "kinetic_energy_and_motion": "O 78%, Al 22%; stretches Al–O"}, {"frequency_cm-1": 835, "symmetry": "B2", "area_percent_of_strongest": "<1", "kinetic_energy_and_motion": "O 78%, Al 22%; stretches Al–O"}, {"frequency_cm-1": 837, "symmetry": "B1", "area_percent_of_strongest": "<1", "kinetic_energy_and_motion": "O 75%, Al 24%; stretches Al–O"}, {"frequency_cm-1": 839, "symmetry": "A1", "area_percent_of_strongest": 4, "kinetic_energy_and_motion": "O 76%, Al 23%; stretches Al–O"}, {"frequency_cm-1": 843, "symmetry": "B1", "area_percent_of_strongest": "<1", "kinetic_energy_and_motion": "O 79%, Al 20%; stretches Al–O"}, {"frequency_cm-1": 845, "symmetry": "B2", "area_percent_of_strongest": 1, "kinetic_energy_and_motion": "O 77%, Al 22%; stretches Al–O"}, {"frequency_cm-1": 849, "symmetry": "A2", "area_percent_of_strongest": "<1", "kinetic_energy_and_motion": "O 78%, Al 21%; stretches Al–O"}, {"frequency_cm-1": 849, "symmetry": "A1", "area_percent_of_strongest": 16, "kinetic_energy_and_motion": "O 80%, Al 20%; stretches Al–O"}, {"frequency_cm-1": 861, "symmetry": "B2", "area_percent_of_strongest": "<1", "kinetic_energy_and_motion": "O 72%, Al 28%; stretches Al–O"}, {"frequency_cm-1": 868, "symmetry": "B1", "area_percent_of_strongest": 2, "kinetic_energy_and_motion": "O 69%, Al 30%; stretches Al–O"}, {"frequency_cm-1": 873, "symmetry": "A2", "area_percent_of_strongest": "<1", "kinetic_energy_and_motion": "O 69%, Al 30%; stretches Al–O"}, {"frequency_cm-1": 897, "symmetry": "A1", "area_percent_of_strongest": "<1", "kinetic_energy_and_motion": "O 76%, Al 24%; stretches Al–O"}, {"frequency_cm-1": 909, "symmetry": "B1", "area_percent_of_strongest": "<1", "kinetic_energy_and_motion": "O 74%, Al 26%; stretches Al–O"}, {"frequency_cm-1": 910, "symmetry": "A2", "area_percent_of_strongest": "<1", "kinetic_energy_and_motion": "O 74%, Al 26%; stretches Al–O"}, {"frequency_cm-1": 937, "symmetry": "B2", "area_percent_of_strongest": "<1", "kinetic_energy_and_motion": "O 70%, Al 29%; stretches Al–O"}], "optical_modes_by_where_symmetry_allows_them": {"Raman": "54A2", "Raman and infrared": "53A1 + 53B1 + 53B2"}, "mean_electronic_permittivity": 2.95}, "structure": {"cell": {"a": 16.749, "b": 5.124, "c": 10.688}, "sites": [["Ca", "4a", 0.1059, 0.2094, 0], ["Ca", "4a", 0.1096, 0.2089, 0.3517], ["Ca", "4a", 0.2087, 0.2294, 0.6612], ["Zn", "4a", 0.0797, 0.6485, 0.5221], ["Al", "4a", 0.0302, 0.1361, 0.6748], ["Al", "4a", 0.0754, 0.6338, 0.8207], ["Al", "4a", 0.1646, 0.764, 0.1718], ["Al", "4a", 0.248, 0.7038, 0.9209], ["O", "4a", 0.0045, 0.5098, 0.9235], ["O", "4a", 0.0579, 0.4666, 0.6806], ["O", "4a", 0.0716, 0.9293, 0.1721], ["O", "4a", 0.0719, 0.9749, 0.8078], ["O", "4a", 0.0851, 0.0151, 0.5471], ["O", "4a", 0.1656, 0.4272, 0.1715], ["O", "4a", 0.1697, 0.5087, 0.8622], ["O", "4a", 0.181, 0.4854, 0.4799], ["O", "4a", 0.212, 0.9115, 0.0408], ["O", "4a", 0.2143, 0.9076, 0.301]], "relaxed_in": "r²SCAN", "starting_structure": "a calculated one from the Materials Project"}, "ground_state": {"method": "r²SCAN", "program": "dft", "energy_above_hull_meV_per_atom": 9, "magnetic_order": "none"}, "notes_on_the_results": {"notes": ["In the vibration at 593 cm⁻¹, with the largest move of an atom taken as 0.1 Å, the first-order changes of length include −0.05 to +0.10 Å for Al–O (1.73 to 1.79 Å long, and changing most at 1.76), −0.02 to +0.06 Å for Zn–O (1.90 to 1.97 Å long, and changing most at 1.90) and −0.08 to +0.02 Å for Ca–O (2.31 to 2.66 Å long, and changing most at 2.46).", "For the three strongest lines, the sites with at least 15% of the kinetic energy are: O7 (16%) and Al2 (15%) in the A1 line at 593 cm⁻¹; Ca3 (24%) and O2 (22%) in the A1 line at 135 cm⁻¹; none in the A1 line at 69 cm⁻¹. An element's sites are numbered in the structure's order."]}, "run_times": {"this_property": ["r²SCAN DFPT Γ-point phonons, permittivity and Born charges with their ground state (72 atoms, 12 k-points, further k-points of its own for the field's response): 17 min on 16 vCPUs (Intel Xeon).", "r²SCAN DFPT Raman tensors and χ⁽²⁾ with their ground state (72 atoms, 6 k-points, 30-point k-mesh for the density and further k-points of its own for the field's response): 8.2 min on 16 vCPUs (Intel Xeon).", "Together these used 6.6 vCPU-hours."]}}